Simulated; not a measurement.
{"formula": "MnPdAu2", "space_group": "P4/mmm", "property": "Mössbauer parameters", "of": {"nucleus": "197Au"}, "method": {"name": "r²SCAN", "program": "dft", "known_error": "Those of linear gold(I) were 11 to 38% too small, and those of square-planar gold(III) up to 1.9 mm/s off, most of all where the measured one is near zero. These runs use the DFT code's usual PAW data, as the ground state did."}, "notes": ["The hyperfine field rests on the calculated magnetic order, leaves out its orbital and dipolar parts, which can be as large, and isn't given as a value. It has hardly been tested at this nucleus, and may be several times off.", "Spin–orbit coupling is left out, which can move the gradients at and beside Au. In our tests it moved some heavy elements' by next to nothing, and Bi's in Bi₂Se₃ by over half.", "The gradients are those of the magnetic state, whose order, uneven filling of the orbitals or slight distortion can give a site a gradient or an asymmetry that the structure's symmetry forbids.", "Where the asymmetry is near 1, the signs and Vzz's axis say little.", "The remaining notes are on the crystal's structure and ground state.", "r²SCAN can give a metal moments that are too large, or that the real one lacks, and can choose the wrong order."], "structure": {"cell": {"a": 4.029, "c": 3.987}, "sites": [["Mn", "1a", 0, 0, 0], ["Pd", "1c", 0.5, 0.5, 0], ["Au", "2e", 0, 0.5, 0.5]], "relaxed_in": "r²SCAN", "starting_structure": "a calculated one from the Open Quantum Materials Database"}, "values": {"sites": {"Au": {"isomer_shift_mm_per_s": null, "quadrupole_splitting_mm_per_s": 1.15, "Vzz_1e21_V_per_m2": 9.42, "asymmetry": 0.97, "contact_hyperfine_field_T": null}}}, "ground_state": {"method": "r²SCAN", "program": "dft", "energy_above_hull_meV_per_atom": 0, "magnetic_order": "antiferromagnetic"}, "notes_on_the_results": {"notes": ["The parameters are for atoms at rest. Velocities are for the γ ray of 77.3 keV. The splitting has the sign of eQVzz, for the ground level's tabulated quadrupole moment Q of +547 mb (Stone, IAEA, INDC(NDS)-0833, 2021).", "At Au the isomer shift comes out as +1.70 mm/s.", "At Au the asymmetry is so near 1 that the quadrupole splitting and Vzz have no sign.", "At Au the calculation gives a contact hyperfine field of zero.", "By Löwdin's projections in the DFT code, Au's d orbitals hold 9.72 electrons, and dxy + dx²−y² − (dxz + dyz)/2 − dz² is 0.00, with z along the axis of Vzz. These counts move charge from anions to cations, so they compare only between sites with like neighbours, and to about 0.03 electron. A positive imbalance makes Vzz more positive, but uneven p orbitals, which aren't counted, often outweigh it.", "The isomer shift is against a source in Pt, from the density at the nucleus by a straight line that is fitted to the measured shifts of 12 sites. It misses those by nearly a fifth of their range, so the shift isn't given as a value."]}, "run_times": {"this_property": ["r²SCAN single point with electric field gradients (8 atoms, 3,072 k-points, spin-polarised): 65 s on 16 vCPUs (Intel Xeon).", "r²SCAN single point with electric field gradients on a coarser k-mesh as a check (8 atoms, 1,440 k-points, spin-polarised): 4.6 min on 4 vCPUs (Intel Xeon).", "r²SCAN single point (8 atoms, 648 k-points, spin-polarised): 43 s on 4 vCPUs (AMD EPYC).", "Together these used 38 vCPU-minutes."]}}